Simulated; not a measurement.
{"formula": "Pb3ZrTi2O9", "space_group": "Pmm2", "property": "lattice thermal conductivity", "of": {"temperature_K": 300}, "method": {"name": "the phonons' Boltzmann equation by relaxation times, with three-phonon and isotope scattering, and wave-like tunnelling between branches, on forces from r²SCAN", "program": "The DFT code and phono3py 4.13, with our own scripts for the force constants", "known_error": "In our tests near 300 K, some in PBEsol, crystals that were too anharmonic for this method or had imaginary modes came out at 0.3 to 4 times the measured value."}, "notes": ["Zr and Ti are ordered here on sites with like surroundings, over which a real sample may mix them at random. The conductivity is the ordered model's. Scattering by disorder is left out, so the disordered alloy's may be several times lower, above all where it mixes unlike masses.", "An element's sites are numbered in the order in which the structure lists them.", "Wavevectors q are in the reciprocal axes of the conventional cell.", "The vibrations are calculated without spin–orbit coupling, which can shift them with such heavy atoms.", "The remaining notes are on the crystal's structure and ground state.", "The gap in r²SCAN is typically 20 to 30% too narrow, by our tests."], "caution": "Some of these results are doubtful; see the notes after them.", "structure": {"cell": {"a": 3.965, "b": 11.792, "c": 4.367}, "sites": [["Pb", "1a", 0, 0, 0], ["Pb", "2g", 0, 0.3251, 0.0011], ["Zr", "1d", 0.5, 0.5, 0.5586], ["Ti", "2h", 0.5, 0.1622, 0.5511], ["O", "1b", 0, 0.5, 0.6613], ["O", "1c", 0.5, 0, 0.6529], ["O", "1d", 0.5, 0.5, 0.1114], ["O", "2g", 0, 0.1625, 0.6438], ["O", "2h", 0.5, 0.163, 0.1517], ["O", "2h", 0.5, 0.3231, 0.6486]], "relaxed_in": "r²SCAN", "starting_structure": "a calculated one from the Materials Project"}, "values": {"conductivity_W_per_m_K": null}, "ground_state": {"method": "r²SCAN", "program": "dft", "energy_above_hull_meV_per_atom": 23, "magnetic_order": "none"}, "notes_on_the_results": {"notes": ["The conductivity isn't settled, since the fitted force constants give imaginary phonons, among them a long sound wave of 4i cm⁻¹ at q = (1/13, 0, 1/11) (in the Brillouin zone of Pmm2), with 66% of its kinetic energy on Pb (44% on Pb2 and 22% on Pb1), 15% on O and 10% on Ti, which may be the fit's error or a real instability.", "With the imaginary modes simply left out, phono3py gives 2.0 W/(m K) at 300 K, as a mean over directions, with principal values from 1.4 to 2.3. That is by relaxation times and tunnelling, and without four-phonon scattering. It may be far off, and counts as no value. In our test in DFT, five real crystals with modes of up to 110i cm⁻¹ came out at 0.3 to 1.9 times their measured conductivities.", "A separate calculation of its harmonic spectrum, by frozen waves, found no imaginary mode at its own wavevectors."]}, "run_times": {"this_property": ["Drawing of randomly displaced supercells: 1 s on 4 vCPUs (Intel Xeon).", "r²SCAN single point, 32 runs: from 10 s (75 atoms, 4 k-points) to 32 s (75 atoms, 2×2×2 k-mesh) on 16 vCPUs (AMD EPYC), summing to 7.1 min.", "r²SCAN single point, 64 runs: from 14 s (45 atoms, 3 k-points) to 31 s (75 atoms, 3 k-points) on 4 vCPUs (AMD EPYC), summing to 25 min.", "r²SCAN DFPT permittivity and Born charges with their ground state (15 atoms, 72 k-points, further k-points of its own for the field's response): 16 s on 16 vCPUs (AMD EPYC).", "phono3py, harmonic phonons, after a fit of force constants to given forces (15 atoms, 715 q-points): 86 s on 16 vCPUs (AMD EPYC).", "phono3py, phonon Boltzmann transport by relaxation times with three-phonon scattering, after a fit of force constants to given forces (15 atoms, 715 q-points): 3.8 min on 16 vCPUs (Intel Xeon).", "Together these used 5.0 vCPU-hours."]}}